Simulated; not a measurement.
{"formula": "Sr(NO3)2", "space_group": "Pa-3", "property": "point defect", "of": {"defect": "Y on Sr's site"}, "method": {"name": "DD-RSH-CAM supercell at one k-point, with the atoms held where r²SCAN left them after a search in PBEsol, and corrected for its size", "program": "VASP 6.6.1, with our DFT code for the band gap and the permittivities, and pydefect 0.10.1 for the correction", "known_error": "Seventeen donors' levels were 0.19 eV from measured ones on average, but the six deeper than 0.1 eV were 0.4 off and the worst 1.7."}, "notes": ["Only the nearest neighbours are listed, so longer bonds may be left out.", "The remaining notes are on the crystal's structure and ground state.", "The gap in r²SCAN is typically 20 to 30% too narrow, by our tests."], "caution": "Some of these results are doubtful; see the notes after them.", "values": {"host_band_gap_eV": 9.26, "stable_charges": [1, 0, -1], "transition_levels": [{"charges": "+1/0", "above_valence_band_eV": 6.04, "below_conduction_band_eV": 3.22}, {"charges": "0/-1", "above_valence_band_eV": 7.66, "below_conduction_band_eV": 1.61}]}, "structure": {"cell": {"a": 7.767}, "sites": [["Sr", "4a", 0, 0, 0], ["N", "8c", 0.3412, 0.3412, 0.3412], ["O", "24d", 0.0273, 0.7296, 0.7806]], "relaxed_in": "r²SCAN", "starting_structure": "a measured one from the Crystallography Open Database"}, "ground_state": {"method": "r²SCAN", "program": "our DFT code", "energy_above_hull_meV_per_atom": 0, "magnetic_order": "none"}, "notes_on_the_results": {"notes": ["Charges from +1 to −1 were calculated, in a supercell of 72 atoms whose images lie 11.0 Å apart. There, at one mean-value k-point, away from Γ, VASP relaxed 14 defect structures with PBEsol, and then, with r²SCAN, the best at each charge that the defect held. A relaxation stops, often at its first step in the second functional, once it is predicted to gain under 4 meV more in the first or 8 meV in the second, and that gain is counted. One that runs out of steps may have up to 50 meV left. The size correction (after Kumagai and Oba) uses a static permittivity of 5.6.", "VASP then ran DD-RSH-CAM on three of the defect's structures and on the perfect cell, with the atoms held. Those are the states that were stable in r²SCAN or might become so, and the hybrid hasn't tested any other charge. The valence-band top is the perfect cell's highest level, moved by r²SCAN's step from its k-point to the true top, and the gap of 9.3 eV is DD-RSH-CAM's by our DFT code. DD-RSH-CAM's share of exact exchange falls from 100% at short range to 40% at long range, which is the inverse of the crystal's electronic permittivity, and is half way between at 0.3 Å.", "As the Fermi level rises through the gap, the defect's charge goes from +1 to 0, then −1. (+1/0) lies 6.04 eV above the valence-band top and 3.22 eV below the conduction-band bottom. (0/−1) lies 7.66 eV above the valence-band top and 1.61 eV below the conduction-band bottom.", "Counting from the valence-band top, the study from r²SCAN's energies, in HSE06's gap of 5.9 eV, has (+1/0) at 4.22 eV; (0/−1) at 4.84 eV. That puts (+1/0) 1.66 eV and (0/−1) 1.04 eV below HSE06's conduction-band bottom.", "At a charge of +1, it has 12 O at 2.49 to 2.70 Å and 6 N at 2.99 to 3.03 Å, where Sr had 12 O at 2.71 to 2.82 Å and 6 N at 3.17 Å. At a charge of 0, with one unpaired electron and 73% of the atoms' spin on one N and one O, it has 11 O at 2.31 to 3.01 Å and 6 N at 2.74 to 3.37 Å, where Sr had 12 O at 2.71 to 2.82 Å and 6 N at 3.17 Å (of which 1 O is now 3.49 Å away), and lies 0.4 Å off the site. At a charge of −1, it has 8 O at 1.94 to 2.63 Å and 4 N at 2.88 to 3.34 Å, where Sr had 12 O at 2.71 to 2.82 Å and 6 N at 3.17 Å (of which 2 N are now 3.40 to 4.23 Å away and 4 O are now 3.25 to 4.02 Å away), and lies 1.0 Å off the site, and one N atom has moved 0.9 Å away from the defect's site.", "At a charge of −1, DD-RSH-CAM leaves a force of 2.9 eV/Å, net of any in the perfect cell, on an atom, so that state might gain up to some tenths of an eV by relaxing.", "In r²SCAN another spin lay about as low at a charge of −1. The hybrid wasn't run with that spin, so such a charge may be more stable than it seems here.", "In the study in r²SCAN, the last electron at a charge of −1 is bound hardly more deeply, if at all, than one that traps itself in the perfect crystal, which gains 1.58 eV with its self-interaction avoided. So it may belong or pass to the host, and that charge may not be stable. In our tests on nine oxides of Zn, Cd or main-group metals, DD-RSH-CAM's gap was always wider than the measured one, by 0.7 eV on average. So this gap may be too wide, and levels may lie nearer one edge or both than is given."]}, "run_times": {"this_property": ["Our DFT code, r²SCAN DFPT permittivity and Born charges with their ground state (36 atoms, 3×3×3 k-mesh, further k-points of its own for the field's response): 16 s on 16 vCPUs (AMD EPYC).", "Our DFT code, RPA@r²SCAN dielectric matrix at one q-point with its ground state (36 atoms, 1 k-point, 1,955 empty bands, 150 eV screening cutoff): 55 s on 16 vCPUs (AMD EPYC).", "Our DFT code, DD-RSH-CAM single point (36 atoms, 3×3×3 k-mesh): 94 s on 16 vCPUs (AMD EPYC).", "Our DFT code, DD-RSH-CAM's screened stand-in single point with band energies (36 atoms, 3×3×3 k-mesh, bands at 1 k-point): 61 s on 16 vCPUs (AMD EPYC 9R45).", "Our DFT code, r²SCAN single point (36 atoms, 3×3×3 k-mesh): 7 s on 4 vCPUs (Intel Xeon 6975P-C).", "Our DFT code, HSE06 single point (36 atoms, 3×3×3 k-mesh): 44 s on 16 vCPUs (AMD EPYC).", "Our DFT code, HSE06 single point with band energies (36 atoms, 3×3×3 k-mesh, bands at 1 k-point): 76 s on 16 vCPUs (AMD EPYC).", "Our DFT code, r²SCAN single point with band energies (36 atoms, 54 k-points, bands at 4 k-points): 16 s on 4 vCPUs (AMD EPYC).", "Our DFT code, r²SCAN DFPT Γ-point phonons, permittivity and Born charges with their ground state (36 atoms, 3×3×3 k-mesh, further k-points of its own for the field's response): 47 s on 16 vCPUs (AMD EPYC).", "pydefect, finite-size charge corrections, 16 runs: 2 to 3 s each on 4 vCPUs, summing to 39 s.", "Its runs, timed or not, include those on the perfect crystal, and the semilocal search for the defect's structures."]}}